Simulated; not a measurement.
{"formula": "TiV4Si3", "space_group": "I4/mcm", "property": "magnetic ground state among collinear orders", "method": {"name": "r²SCAN", "program": "dft", "known_error": "On metals of V to Ni other than oxides and halides in our tests, it told rightly whether a magnet has a net moment or is an antiferromagnet in 82 of 96, made strong magnets' net moments 14% too large on average, and gave moments to 13 of 22 that have no magnetic order. Its competing phases and elements may have used any of our builds. Put on one zero, their energies agreed within 0.13 meV per atom in nine of ten, but about one magnetic run in fifty ended in another state."}, "notes": ["The moments are spins alone, and a site's is that within a sphere whose radius is about 0.4 of its atom's shortest bond.", "Plain r²SCAN's moments in the antiferromagnetic metals that we tested were about right where the measured ones are large, but 1 to 2 μB too high where those are about 2 μB or less. Plain r²SCAN also gives moments, small or large, to many metals that have no magnetic order."], "caution": "Some of these results are doubtful; see the notes after them.", "values": {"magnetic_order": "antiferromagnetic", "kind_of_order_is_decided_in_this_method": true, "net_moment_μB_per_formula_unit": 0.0, "site_moments_μB": {"V": [0.81, -0.81]}, "list_of_orders": [{"order": "the ground state's order (spins opposed in all of the V–V pairs at 2.71 Å)", "energy_meV_per_magnetic_atom": -3.3}, {"order": "no moments", "energy_meV_per_magnetic_atom": 0}]}, "structure": {"cell": {"a": 9.53, "c": 4.706}, "sites": [["Ti", "4b", 0, 0.5, 0.25], ["V", "16k", 0.0732, 0.2209, 0], ["Si", "4a", 0, 0, 0.25], ["Si", "8h", 0.1699, 0.6699, 0]], "relaxed_in": "r²SCAN", "starting_structure": "a calculated one from the Materials Project"}, "ground_state": {"method": "r²SCAN", "program": "dft", "energy_above_hull_meV_per_atom": 91}, "notes_on_the_results": {"notes": ["By their coarse meshes of k-points, the list's energies can be several meV off.", "Spins are opposed in all of the V–V pairs at 2.74 Å and in all at 2.77 Å. DFT often gives a metal weak moments that the real one lacks, so this one's may not be real.", "This is the lowest state found from 33 collinear starts. The list's distances and energies, per V, are from rougher runs with fewer k-points, on the structure relaxed from parallel spins. With the two compared states relaxed and with the full k-points, this state lies 6.3 meV per V below the state without moments."]}}